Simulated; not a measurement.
{"film": "amorphous Ga–Zn oxide (Ga:Zn = 1:2)", "defect": "one H in an oxygen vacancy", "method": "Plane-wave PAW DFT in VASP 6.6.1, with the potentials In_d, Ga_d_GW, Zn, O and H, at 450 eV, in a periodic amorphous cell of about 72 metal atoms, made self-consistent at the one k-point (¼, ¼, ¼). Each run begins with a rough one in PBEsol, which in a charged cell gives a BRMIX warning, as it starts from neutral atoms. Every run is a single point at a structure that r²SCAN relaxed in our DFT code, in a cell that a learned potential had quenched. A defect's structure is a minimum from a search about one site. It needn't be the lowest there, nor its charge the stable one. The cell has one defect for about 100 O, and a uniform background cancels any charge. Its O are matched to the perfect film's by the least movement, which also names any vacant site, and a distance from the defect is from the nearest of that site and its H. r²SCAN and LAK are meta-GGAs, and HSE06 is a screened hybrid. A shift is a core electron's binding energy, as XPS sees it, less its element's mean in the perfect cell. An initial-state shift has no hole, and is that of the depth of r²SCAN's 1s level, for the metals too. A shift with the hole comes from the cost in total energy of taking an electron from one atom's O 1s, In 3d, Ga 2p or Zn 2p shell and out of the cell, while the valence electrons relax, without spin, and the atoms and the other core electrons are held. That cost less the 1s level's depth is set against its mean over eight O, or two atoms of that metal, drawn at random from the perfect cell, and the difference is added to the initial-state shift. A defect's cell is aligned with the perfect one on the levels of the half of the atoms that lie furthest from the defect. The atoms described are any hydroxyl's O, the nearest metal to any H on metal and, where electrons are trapped, the nearby metal or pair of metals whose spheres gain most s electrons in r²SCAN. Beside an H, those must also match the metals that hold the electrons in our DFT code. If that leaves no O or no metal, the most changed one is added, which is that within 4 Å whose 1s level the defect moves most, up or down. In, Ga and Zn count as bonded to O within 2.65, 2.35 and 2.5 Å, and to H within 2.45, 2.2 and 2.25, and H to O within 1.3.", "film's_making": "The film is modelled by 7 cubic, periodic and stoichiometric cells of 156 atoms, with no surface and no hydrogen of their own. A learned potential cooled each from a melt, at 30 K/ps from 1,900 to 700 K, at no pressure. Most compositions were cooled more slowly, but those like this one then tend to crystallise. 1 more of this film's cells was dropped for beginning to crystallise. r²SCAN relaxed the cells to zero pressure, though a cube keeps a shear stress of about 1 GPa, and aged them: it put a vacancy (neutral, and +2) or a proton at each O, or a hydride beside each metal atom, relaxed, undid that and relaxed again, and kept any form that was over 0.04 eV lower with no O–O or metal–metal bond. A wider search can still find lower ones. A sputtered or ALD film isn't made so, and its structure may differ.", "known_errors": "An initial-state shift can have the wrong sign beside a defect: in our first 450 or so defects, r²SCAN's hole added 0.4 to 1.0 eV at a hydroxyl, and took 0.3 to 1.0 eV from a metal with trapped electrons, 0.2 ± 0.1 from a hydride's metal and 0.1 ± 0.2 from an O beside a vacancy. Beside a charged defect that was alone, with no free carriers, the shifts would be roughly 0.2 eV higher for each positive charge and lower for each negative one, which can be 100% of them, and that isn't added. The few drawn atoms leave the zero of the shifts with a hole unsure by about 0.04 eV, or 8% of a shift of 0.5 eV. In five defects' cells, a cutoff of 600 eV or four k-points moved r²SCAN's shifts by at most 0.01 eV, or 2% of their mean size. Between gases, such shifts were within about 5% of those of PySCF with all electrons, though each metal had only two or three gases. No larger cell was tried, and no second code has repeated a film.", "lab_check": "Against hydroxyls' measured O 1s shifts in eight crystalline hydroxides and oxyhydroxides, r²SCAN's were 14% (0.16 eV) off on average, mostly too small, which passes our bar of 25%. LAK's and HSE06's were 12% off. In amorphous InGaZnO₄, ZnGa₂O₄ and ZnAl₂O₄, seven separations of O 1s from a metal's line, less the same in that metal's own oxide, were 92% (0.23 eV) off in r²SCAN, which misses that bar, though the sources themselves scatter by 0.1 to 0.3 eV. The shifts of metal–metal bonds in GaSe and InSe had the right sign and were 33% too small, but are too few for a test. No shift at a vacancy or a hydride was checked.", "series": "XPS shifts: single H atoms in oxygen vacancies in amorphous Ga–Zn oxide (Ga:Zn = 1:2)", "cell": {"name": "cell 3, site 124", "atoms_with_no_defect": "Ga24 Zn48 O84", "side_Å": 12.61, "film's_density_g/cm³": 5.14}, "charge": "−1", "hydrogen_is": "H on metal", "metals_about_the_vacant_site_in_the_perfect_film": "GaZn3", "atoms_within_4_Å_of_the_defect_or_described_below,_by_their_numbers_in_this_cell,_xyz_in_Å": "the vacant site: -1.36 0.29 -0.76; H 155: 0.00 0.00 0.00; Zn 24: -0.79 0.57 1.25; Ga 17: -1.63 -0.56 -2.15; Zn 43: 0.84 1.07 -0.95; Zn 34: -3.13 0.08 -0.11; O 111: 0.27 0.02 -2.63; O 122: 1.51 -2.22 -0.03; O 128: 2.60 0.60 -0.33; O 149: -2.47 -0.48 1.65; O 74: -1.03 -2.44 -1.76; O 133: 0.20 0.50 2.91; O 124: -1.20 2.53 1.18; Ga 1: 2.81 -1.01 0.46; O 97: -1.53 2.16 -3.38; O 93: 0.76 3.04 -1.09; O 76: -3.87 1.94 0.69; Ga 21: 0.76 -2.87 -1.55; O 137: -2.30 -0.60 -3.92; Ga 11: -0.70 3.72 -0.14; Ga 14: -0.03 1.33 -3.96; Zn 32: 1.13 -2.89 1.87; O 92: -0.73 -2.54 2.53; Zn 52: -3.88 2.94 -1.01; O 90: -4.25 1.76 -2.59; O 110: -4.98 -0.61 -0.42; O 86: 2.65 -1.45 2.27; Zn 49: -2.50 -2.53 1.69; Zn 50: -0.59 -1.08 3.77; O 148: -2.26 4.16 -1.13", "about_this_form": ["Its H is bonded as at charge +1, and metals nearby trap the two further electrons. Except in Ga-rich films with no In, such forms nearly always lie over their site's form at +1 in HSE06, even with the Fermi level at the conduction edge."], "atoms": [{"line": "O 1s of atom 137", "is": "the most changed O within 4 Å", "neighbours_(and_how_many_O_each_metal_has)": "Ga at 1.89 Å (3 O), Zn at 1.91 Å (4 O), Zn at 2.01 Å (4 O)", "from_the_defect_Å": 3.41, "in_the_perfect_film": "Ga at 1.82 Å (4 O), Zn at 1.93 Å (4 O), Zn at 2.10 Å (4 O)", "moved_from_there_Å": 0.09, "initial-state_shift_in_r²SCAN_eV": -0.48, "of_which_the_change_from_the_perfect_film_eV": -0.58, "shift_with_the_hole_eV": {"r²SCAN": -0.76, "LAK": -0.77, "HSE06": -0.8}}, {"line": "Zn 2p of atom 24", "is": "the nearest metal to an H on metal", "neighbours": "O at 1.93, 2.00 and 2.01 Å; H at 1.59 Å; nearest metal Zn at 2.74 Å", "from_the_defect_Å": 1.59, "in_the_perfect_film": "O at 1.91, 1.99, 2.02 and 2.07 Å; nearest metal Zn at 2.62 Å", "moved_from_there_Å": 0.18, "initial-state_shift_in_r²SCAN_eV": 0.35, "of_which_the_change_from_the_perfect_film_eV": -0.08, "shift_with_the_hole_eV": {"r²SCAN": -0.1, "LAK": -0.12, "HSE06": -0.14}}, {"line": "Ga 2p of atom 17", "is": "a metal with a share of the trapped electrons", "neighbours": "O at 1.89, 2.01 and 2.04 Å; nearest metal Zn at 2.61 Å", "from_the_defect_Å": 1.65, "in_the_perfect_film": "O at 1.82, 1.87, 1.89 and 1.89 Å; nearest metal Zn at 2.89 Å", "moved_from_there_Å": 0.45, "s_electrons_gained_in_r²SCAN": 0.14, "initial-state_shift_in_r²SCAN_eV": 0.07, "of_which_the_change_from_the_perfect_film_eV": -0.44, "shift_with_the_hole_eV": {"r²SCAN": -0.44, "LAK": -0.4, "HSE06": -0.48}}, {"line": "Zn 2p of atom 34", "is": "a metal with a share of the trapped electrons", "neighbours": "O at 1.96, 2.01 and 2.16 Å; nearest metal Ga at 2.61 Å", "from_the_defect_Å": 1.9, "in_the_perfect_film": "O at 1.91, 1.93, 1.97 and 2.20 Å; nearest metal Zn at 2.62 Å", "moved_from_there_Å": 0.41, "s_electrons_gained_in_r²SCAN": 0.05, "initial-state_shift_in_r²SCAN_eV": 0.47, "of_which_the_change_from_the_perfect_film_eV": 0.18, "shift_with_the_hole_eV": {"r²SCAN": -0.12, "LAK": -0.12, "HSE06": -0.16}}], "other_atoms_within_4_Å": {"columns": "the atom (and its neighbours), its distance from the defect in Å, its initial-state shift in r²SCAN, and the change in that from the perfect film, in eV", "rows": ["Zn 43 (3 O and 1 H, was 4 O) 1.65 0.54 -0.17", "O 111 (Ga2Zn2) 2.49 0.39 -0.35", "O 122 (Ga2Zn) 2.68 -0.07 -0.17", "O 128 (GaZn2) 2.69 -0.34 -0.30", "O 149 (Zn4) 2.77 -0.28 -0.05", "O 74 (Ga3) 2.93 0.38 -0.48", "O 133 (Zn4) 2.96 -0.40 -0.26", "O 124 (Ga2Zn, was Ga2Zn2) 2.97 -0.17 -0.05", "Ga 1 (4 O) 3.03 -0.12 -0.16", "O 97 (Ga2Zn) 3.22 -0.20 -0.12", "O 93 (GaZn3) 3.32 0.40 -0.04", "O 76 (GaZn3) 3.34 -0.03 -0.25", "Ga 21 (4 O) 3.35 0.11 -0.19", "Ga 11 (4 O) 3.55 0.23 -0.01", "Ga 14 (4 O) 3.62 -0.16 -0.15", "Zn 32 (5 O) 3.62 -0.13 0.03", "O 92 (Zn4) 3.66 -0.39 0.07", "Zn 52 (4 O) 3.67 0.26 -0.04", "O 90 (Ga2Zn) 3.73 0.33 -0.20", "O 110 (GaZn3) 3.75 0.09 -0.36", "O 86 (GaZn3) 3.77 0.15 -0.06", "Zn 49 (5 O) 3.91 -0.02 0.06", "Zn 50 (4 O) 3.96 -0.22 -0.07", "O 148 (GaZn3) 3.98 0.71 -0.06"]}, "initial-state_shifts_in_r²SCAN_of_the_cell's_83_O": {"mean_change_from_the_perfect_film_of_the_16_within_4_Å_eV": -0.2, "greatest_eV": {"here": 0.93, "at_the_same_sites_in_the_perfect_film": 0.91}, "number_over_+0.8_eV": {"here": 2, "at_the_same_sites_in_the_perfect_film": 3}}, "rough_addition_to_the_shifts_beside_the_defect_if_it_were_alone,_with_no_background_or_free_carriers,_as_a_point_charge_in_the_film's_calculated_static_permittivity_eV": -0.25, "mean_seconds_for_one_hole_on_16_vCPUs,_with_the_last_two_starting_from_r²SCAN's_orbitals": {"the start in PBEsol": 209, "r²SCAN": 260, "LAK": 281, "HSE06": 2121}, "run_times": ["r²SCAN ground state, with core levels and field gradients, in VASP, 2 runs (156 atoms): 485 to 493 s each on 16 vCPUs (AMD EPYC).", "single points with a core hole in r²SCAN, then LAK, then HSE06, in VASP, 4 runs (156 atoms): 2,578 to 3,017 s each on 16 vCPUs (AMD EPYC, Intel Xeon).", "LAK ground state, with core levels and field gradients, in VASP (156 atoms): 586 s on 16 vCPUs (AMD EPYC).", "HSE06 ground state, with core levels and field gradients, in VASP (156 atoms): 2,706 s on 16 vCPUs (AMD EPYC)."]}